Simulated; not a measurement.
{"formula": "W2Al", "space_group": "P-3m1", "property": "Bader charges", "method": {"name": "r²SCAN, with Bader's analysis of the density", "program": "our DFT code", "known_error": "In our tests on over 100 crystals, our DFT code's and VASP's mean charges of an element differed by 0.01 e in the median, and by about 0.3 e at most, in perchlorates, where our DFT code's match a calculation with all the electrons."}, "notes": ["A Bader charge is not an oxidation state: in a salt it's usually smaller, and in an alloy it also counts how the atoms share the space.", "Our own script averages the atoms' charges, and gives any maximum of the density on a bond between two like atoms of a non-metal or metalloid to those atoms.", "Electrons between the atoms, as in an electride, count as an atom's unless the density has a maximum there.", "The values leave out spin–orbit coupling."], "structure": {"cell": {"a": 4.438, "c": 2.724}, "sites": [["W", "2d", "1/3", "2/3", 0.3669], ["Al", "1a", 0, 0, 0]], "relaxed_in": "r²SCAN", "starting_structure": "a calculated one from the Alexandria database"}, "values": {"mean_charges_e": {"W": -0.7, "Al": 1.4}, "mean_basin_volumes_Å3": {"W": 19.3, "Al": 8.0}}, "ground_state": {"method": "r²SCAN", "program": "our DFT code", "energy_above_hull_meV_per_atom": 74, "magnetic_order": "none"}, "run_times": {"this_property": ["Our DFT code, r²SCAN single point with Bader charges (3 atoms, 4,608 k-points): 14 s on 4 vCPUs (Intel Xeon)."]}}